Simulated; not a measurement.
{"material": "amorphous SiO₂/largely crystalline HfO₂ with an oxide layer of 50% Ge and 50% V, at 3.6×10¹⁴ cations/cm²", "family": "thinner and thicker dipole layers between amorphous silica and largely crystalline hafnia", "design": {"dopant": "V", "codopant": "Ge", "share": 50, "cations": 4}, "added_cations_1e14_per_cm2": {"Ge": 1.81, "V": 1.81}, "method": "Learned potentials made this structure. NEP89 quenched the two films, and PET-MAD relaxed them, and then, with every mass set to 25 u, melted the middle of the stack at 5000 K, held it at 3200 K for 4.5 ps, cooled it to 1400 K in 9 ps and then to 100 K, and relaxed it. r²SCAN at 500 eV (PAW, Γ point, dipole correction) then relaxed it for up to 12 steps, towards 0.12 eV/Å. Atoms tagged 0 stayed where the potentials put them, and those tagged 2 moved as one body. The undoped stacks' and crystalline oxides' values were calculated beforehand in the DFT code, with the same PAW files. A threshold shift is the vacuum step of a blank, which is the same stack with a layer of HfO₂, less this stack's. The blank's layer has as many cations as this one. What HSE06 adds to the blank is taken from a blank with eight. No cell was tested for whether bonds still join the silica to the hafnia.", "check_against_measurements": "At this dose the method failed its check. With La, Al and Y, mean shifts from the blank were 0.165 V off, where predicting no shift gives 0.166, though the three came out in the measured order. From the stack with no layer, which wasn't the check's zero, they were 0.05 V off. The measured values were interpolated or scaled from other doses, and the other elements and quantities are unchecked at this one. No measured shift was compared for Ge. No measured shift was compared for V.", "limits": "There is no silicon channel, gate metal or fixed charge, and the layer was put at the interface by hand. The potentials have no explicit long-range electrostatics. PET-MAD's energies favour large dipoles more than r²SCAN's do, so it probably exaggerates differences between layers. The slab's free faces can set its gap. The melt's height is fixed by an assumed volume for each oxide, which the added thickness mostly repeats.", "note": "This is one small glass. Its step scatters from glass to glass by 0.6 to 1.2 V, depending on the layer, so only the mean of many is a prediction. A state's shares are as the DFT code divides it among the atoms, and another division would give other shares.", "zero_of_the_shifts": "The blank only adds HfO₂ to HfO₂, which should shift nothing, yet its vacuum step lies 0.21 ± 0.05 V from that of the stack with no layer, for an unknown cause. So the zero of these shifts is unsure by about that much, and those from the blank were mostly more negative than the measured ones. This layer's mean shift is negative from the blank and positive from the stack with no layer, so the calculation doesn't show which way it moves a threshold.", "threshold_shift_of_all_cells_V": {"mean": -0.14, "standard_error": 0.072, "cells": 121, "mean_from_the_stack_with_no_layer": 0.063}, "r2SCAN": {"vacuum_step_hafnia_less_silica_eV": -0.244, "slab_gap_eV": 1.569, "highest_filled_state_shares": {"O": 0.96, "Si": 0.0, "Hf": 0.04, "Ge": 0.0, "V": 0.0}, "lowest_empty_state_shares": {"O": 0.25, "Si": 0.02, "Hf": 0.0, "Ge": 0.0, "V": 0.73}, "threshold_shift_V": -1.167, "largest_force_left_eV_per_angstrom": 0.04, "dopants": {"Ge": {"effective_coordination_number": 4.43, "oxygen_bond_angstrom": 1.799, "share_of_its_oxygens_on_Si": 0.44, "share_of_its_oxygens_on_Hf": 0.56}, "V": {"effective_coordination_number": 3.59, "oxygen_bond_angstrom": 1.695, "share_of_its_oxygens_on_Si": 0.38, "share_of_its_oxygens_on_Hf": 0.62}}, "Si_O_Si_bridges": 43, "oxygens_on_one_Si": 10, "O_O_bonds": 0}, "structure_from_the_learned_potentials": {"cell_angstrom": [10.5, 10.5, 28.0], "elements": "O Si O Si O O Si Si O Si O Si O O O O Si O O O O Si Si O O O Si O O O O O Si O O O O Si O O O O Si O O Si Si Si O O O Si O O Si O O O O O O Si Si O O O O O Si Si Si Si O Hf O O Hf O O O Hf Hf O O O Hf O Hf O Hf O O Hf O O O O Hf O O O O O Hf Hf O O Hf Hf O O Hf Hf O Hf O O Hf O O O O O O O O Hf O Hf O Hf O O O O O O Hf O O O Hf Hf Hf O Ge O O O O O V V O Ge O O", "tags": "0011100001111100010101111001100101010111011010111111001101100000000000111122222221121211112122221211111121212222222221211112222111221212111121111111111111111", "positions_angstrom": [[10.264, 2.8, 5.359], [2.263, 7.018, 6.904], [1.032, 7.109, 12.887], [6.55, 0.33, 12.439], [3.854, 6.848, 10.74], [3.798, 2.827, 8.149], [10.419, 5.594, 7.399], [8.931, 3.667, 5.868], [3.517, 6.931, 5.901], [2.143, 7.722, 13.918], [5.415, 1.704, 9.775], [4.224, 2.791, 9.712], [7.761, 4.179, 11.407], [4.256, 9.838, 10.56], [2.628, 7.058, 8.484], [5.298, 7.05, 7.724], [6.586, 6.3, 8.317], [7.649, 10.246, 13.451], [7.691, 7.498, 8.382], [8.978, 6.39, 10.388], [1.378, 5.684, 6.721], [10.202, 1.8, 11.229], [3.719, 9.853, 12.15], [9.444, 2.445, 9.923], [0.202, 0.332, 10.806], [4.754, 1.205, 6.207], [3.985, 2.627, 6.544], [6.736, 10.296, 10.887], [0.96, 2.494, 11.963], [5.816, 10.239, 8.178], [1.142, 0.468, 5.99], [3.238, 8.558, 13.009], [9.658, 3.0, 8.429], [2.487, 0.372, 12.281], [2.437, 2.69, 5.996], [3.127, 2.345, 13.747], [10.167, 6.987, 8.176], [8.705, 5.5, 11.647], [4.549, 4.316, 10.068], [5.02, 10.482, 12.964], [7.506, 3.908, 5.082], [1.684, 8.553, 10.468], [5.539, 0.083, 9.793], [3.308, 9.922, 7.3], [9.067, 2.001, 12.384], [5.055, 7.336, 6.137], [0.534, 9.562, 9.874], [9.064, 7.483, 9.213], [6.292, 6.058, 9.9], [6.527, 1.993, 12.383], [9.563, 8.872, 9.8], [4.976, 5.676, 10.771], [1.452, 8.335, 6.396], [1.031, 9.946, 8.396], [2.403, 7.144, 10.05], [3.211, 2.372, 10.873], [5.306, 8.948, 5.914], [1.423, 5.907, 10.426], [5.354, 5.441, 12.358], [5.923, 6.235, 5.272], [10.247, 4.506, 8.582], [1.723, 9.815, 6.974], [6.281, 4.722, 5.843], [6.855, 5.044, 7.332], [4.933, 3.802, 5.915], [8.547, 2.899, 7.251], [9.44, 5.187, 6.178], [0.447, 2.175, 7.844], [0.943, 2.064, 6.275], [4.836, 10.209, 6.872], [2.482, 2.001, 12.274], [7.788, 2.963, 12.508], [9.376, 9.329, 16.1], [9.332, 6.13, 18.37], [0.608, 6.384, 22.855], [0.603, 8.826, 22.916], [9.358, 2.438, 22.494], [2.354, 6.433, 20.896], [4.103, 6.383, 22.853], [2.355, 1.186, 20.912], [2.354, 7.679, 22.485], [2.694, 4.525, 14.735], [4.383, 3.667, 15.462], [9.354, 9.158, 21.103], [6.247, 6.236, 14.842], [5.857, 2.438, 22.494], [4.23, 10.338, 19.088], [4.531, 4.022, 17.463], [0.619, 5.522, 19.126], [3.157, 9.559, 17.574], [5.851, 6.437, 20.895], [1.231, 8.579, 14.974], [0.607, 5.021, 21.378], [2.355, 3.904, 21.097], [7.606, 8.826, 22.918], [0.605, 3.583, 22.913], [7.468, 10.252, 19.405], [9.355, 7.682, 22.486], [7.005, 10.325, 16.99], [9.934, 6.385, 16.307], [5.974, 5.294, 17.373], [6.35, 1.475, 15.035], [4.705, 1.995, 17.347], [8.903, 2.966, 19.026], [4.105, 10.273, 21.394], [7.568, 7.55, 18.339], [9.358, 6.434, 20.899], [9.478, 3.94, 15.43], [7.606, 10.274, 21.396], [5.856, 3.909, 21.099], [7.606, 1.141, 22.871], [2.356, 2.436, 22.494], [0.605, 10.273, 21.395], [9.359, 3.904, 21.095], [7.608, 5.02, 21.376], [0.608, 1.139, 22.871], [4.103, 8.824, 22.914], [8.555, 9.366, 18.045], [4.106, 1.138, 22.87], [0.635, 10.21, 19.3], [4.134, 5.159, 19.241], [4.164, 7.672, 18.359], [9.361, 1.03, 17.851], [5.856, 9.162, 21.107], [7.609, 3.583, 22.909], [5.856, 1.19, 20.912], [5.854, 7.68, 22.485], [9.265, 4.113, 17.383], [5.966, 0.842, 18.584], [10.064, 8.044, 18.195], [4.105, 5.02, 21.377], [2.354, 9.159, 21.103], [7.918, 4.948, 19.317], [9.356, 1.185, 20.913], [2.43, 4.608, 12.737], [7.603, 6.386, 22.849], [1.851, 7.906, 17.376], [2.444, 6.292, 18.569], [2.782, 4.982, 17.068], [4.055, 10.172, 15.99], [4.104, 3.581, 22.91], [8.037, 0.421, 15.298], [4.479, 1.512, 15.265], [5.818, 6.642, 18.778], [10.042, 4.895, 12.326], [0.214, 8.017, 16.358], [2.877, 6.499, 14.676], [1.833, 0.622, 17.191], [0.534, 2.56, 19.02], [7.732, 3.948, 13.912], [7.934, 6.437, 12.776], [0.567, 1.037, 18.295], [6.669, 5.502, 13.532], [0.84, 3.979, 15.088], [1.158, 5.558, 12.105], [7.063, 2.461, 18.737], [9.143, 2.054, 15.287]]}, "structure_after_r2SCAN": {"cell_angstrom": [10.5, 10.5, 28.0], "elements": "O Si O Si O O Si Si O Si O Si O O O O Si O O O O Si Si O O O Si O O O O O Si O O O O Si O O O O Si O O Si Si Si O O O Si O O Si O O O O O O Si Si O O O O O Si Si Si Si O Hf O O Hf O O O Hf Hf O O O Hf O Hf O Hf O O Hf O O O O Hf O O O O O Hf Hf O O Hf Hf O O Hf Hf O Hf O O Hf O O O O O O O O Hf O Hf O Hf O O O O O O Hf O O O Hf Hf Hf O Ge O O O O O V V O Ge O O", "tags": "0011100001111100010101111001100101010111011010111111001101100000000000111122222221121211112122221211111121212222222221211112222111221212111121111111111111111", "positions_angstrom": [[10.264, 2.8, 5.359], [2.263, 7.018, 6.904], [1.167, 7.02, 12.789], [6.628, 0.336, 12.385], [3.808, 6.784, 10.735], [3.798, 2.827, 8.149], [10.419, 5.594, 7.399], [8.931, 3.667, 5.868], [3.517, 6.931, 5.901], [2.313, 7.613, 13.789], [5.408, 1.693, 9.782], [4.199, 2.754, 9.708], [7.777, 4.186, 11.367], [4.315, 9.79, 10.523], [2.628, 7.058, 8.484], [5.298, 7.05, 7.724], [6.586, 6.3, 8.317], [7.761, 10.213, 13.321], [7.691, 7.498, 8.382], [8.985, 6.374, 10.377], [1.378, 5.684, 6.721], [10.179, 1.764, 11.218], [3.794, 9.813, 12.102], [9.448, 2.426, 9.908], [0.185, 0.299, 10.806], [4.754, 1.205, 6.207], [3.985, 2.627, 6.544], [6.787, 10.309, 10.832], [0.939, 2.415, 11.983], [5.816, 10.239, 8.178], [1.142, 0.468, 5.99], [3.393, 8.48, 12.908], [9.658, 3.0, 8.429], [2.524, 0.279, 12.233], [2.437, 2.69, 5.996], [3.205, 2.274, 13.608], [10.167, 6.987, 8.176], [8.723, 5.492, 11.647], [4.539, 4.239, 10.174], [5.081, 10.495, 12.922], [7.506, 3.908, 5.082], [1.654, 8.513, 10.452], [5.568, 0.081, 9.776], [3.308, 9.922, 7.3], [9.025, 2.003, 12.33], [5.055, 7.336, 6.137], [0.523, 9.54, 9.866], [9.063, 7.474, 9.214], [6.253, 6.027, 9.882], [6.512, 1.996, 12.325], [9.546, 8.871, 9.783], [4.956, 5.644, 10.788], [1.452, 8.335, 6.396], [1.031, 9.946, 8.396], [2.365, 7.099, 10.042], [3.088, 2.244, 10.728], [5.306, 8.948, 5.914], [1.376, 5.852, 10.353], [5.372, 5.471, 12.368], [5.923, 6.235, 5.272], [10.247, 4.506, 8.582], [1.723, 9.815, 6.974], [6.281, 4.722, 5.843], [6.855, 5.044, 7.332], [4.933, 3.802, 5.915], [8.547, 2.899, 7.251], [9.44, 5.187, 6.178], [0.447, 2.175, 7.844], [0.943, 2.064, 6.275], [4.836, 10.209, 6.872], [2.473, 1.912, 12.193], [7.759, 2.982, 12.478], [9.5, 9.139, 15.828], [9.437, 5.914, 18.105], [0.718, 6.159, 22.529], [0.712, 8.601, 22.591], [9.467, 2.213, 22.168], [2.463, 6.208, 20.571], [4.213, 6.158, 22.528], [2.464, 0.961, 20.587], [2.463, 7.454, 22.16], [2.891, 4.39, 14.555], [4.636, 3.541, 15.189], [9.464, 8.933, 20.778], [6.294, 6.384, 14.794], [5.966, 2.213, 22.168], [4.335, 10.112, 18.776], [4.721, 3.821, 17.189], [0.739, 5.305, 18.814], [3.281, 9.331, 17.267], [5.961, 6.212, 20.57], [1.416, 8.486, 14.832], [0.716, 4.796, 21.052], [2.464, 3.679, 20.771], [7.715, 8.601, 22.593], [0.715, 3.358, 22.587], [7.594, 10.079, 19.095], [9.464, 7.457, 22.161], [7.113, 10.099, 16.716], [10.031, 6.197, 15.981], [6.139, 5.118, 17.084], [6.537, 1.403, 14.921], [4.766, 1.801, 17.088], [8.999, 2.756, 18.694], [4.214, 10.048, 21.069], [7.674, 7.352, 18.08], [9.467, 6.209, 20.574], [9.664, 3.932, 15.167], [7.716, 10.049, 21.071], [5.966, 3.684, 20.774], [7.716, 0.916, 22.546], [2.465, 2.211, 22.169], [0.714, 10.048, 21.069], [9.468, 3.679, 20.769], [7.718, 4.795, 21.05], [0.718, 0.914, 22.545], [4.212, 8.599, 22.589], [8.648, 9.135, 17.765], [4.216, 0.913, 22.544], [0.687, 10.002, 18.955], [4.272, 4.958, 18.932], [4.275, 7.468, 18.036], [9.443, 0.835, 17.446], [5.966, 8.937, 20.781], [7.718, 3.358, 22.583], [5.965, 0.965, 20.587], [5.964, 7.455, 22.16], [9.41, 3.96, 17.119], [6.07, 0.625, 18.272], [10.163, 7.815, 17.906], [4.214, 4.795, 21.052], [2.463, 8.934, 20.778], [8.027, 4.722, 19.012], [9.465, 0.96, 20.588], [2.519, 4.502, 12.546], [7.713, 6.161, 22.524], [1.949, 7.67, 17.137], [2.561, 6.063, 18.275], [2.947, 4.754, 16.773], [4.238, 10.0, 15.744], [4.214, 3.356, 22.585], [8.24, 0.374, 15.163], [4.649, 1.349, 15.022], [5.921, 6.456, 18.477], [10.057, 4.88, 12.348], [0.318, 7.836, 16.115], [3.065, 6.379, 14.494], [1.947, 0.409, 16.869], [0.619, 2.329, 18.684], [7.719, 3.962, 13.866], [7.968, 6.439, 12.768], [0.656, 0.822, 17.93], [6.686, 5.545, 13.539], [1.028, 3.885, 14.873], [1.205, 5.454, 12.038], [7.158, 2.265, 18.355], [9.301, 2.043, 15.045]]}, "run_times": ["melt and quench of 2 cells with the learned potential PET-MAD, 64 runs (157 atoms): 1,964 to 4,456 s each on 4 vCPUs (AMD EPYC, Intel Xeon).", "r²SCAN relaxation, 128 runs (157 atoms): 90 to 927 s each on 16 vCPUs (AMD EPYC, Intel Xeon).", "HSE06 single point, 4 runs (157 atoms): 409 to 701 s each on 16 vCPUs (AMD EPYC)."]}